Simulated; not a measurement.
{"material": "amorphous SiO₂/largely crystalline HfO₂ with an oxide layer of 75% Tc and 25% Ge", "family": "dipole layers between amorphous silica and largely crystalline hafnia", "design": {"dopant": "Ge", "codopant": "Tc", "share": 75}, "added_cations_1e14_per_cm2": {"Ge": 1.81, "Tc": 5.44}, "method": "Learned potentials made this structure. NEP89 quenched the two films, and PET-MAD relaxed them, and then, with every mass set to 25 u, melted the middle of the stack at 5000 K, held it at 3200 K for 4.5 ps, cooled it to 1400 K in 9 ps and then to 100 K, and relaxed it. r²SCAN at 500 eV (PAW, Γ point, dipole correction) then relaxed it for up to 12 steps, towards 0.12 eV/Å. Atoms tagged 0 stayed where the potentials put them, and those tagged 2 moved as one body. The undoped stacks' and crystalline oxides' values were calculated beforehand in the DFT code, with the same PAW files. A threshold shift is the vacuum step of a blank, which is the same stack with a layer of HfO₂, less this stack's. In trials with Tc alone, no chain of bonds joined the silica to the hafnia in 8 of 11 cells. The shift of such a cell is that of two separate faces with the oxide between them, and not of a bonded gate stack.", "check_against_measurements": "This method missed its check: for six elements, differences between mean shifts were 0.32 V off, where 0.25 was allowed and predicting no change gives 0.44. That supports a large change's direction, and not its size. The other quantities are unchecked. No measured shift was compared for Ge. No measured shift was compared for Tc.", "limits": "There is no silicon channel, gate metal or fixed charge, and the layer was put at the interface by hand. The potentials have no explicit long-range electrostatics. PET-MAD's energies favour large dipoles more than r²SCAN's do, so it probably exaggerates differences between layers. The slab's free faces can set its gap. The melt's height is fixed by an assumed volume for each oxide, which the added thickness mostly repeats.", "note": "This is one small glass. Its step scatters from glass to glass by 0.6 to 1.2 V, depending on the layer, so only the mean of many is a prediction. A state's shares are as the DFT code divides it among the atoms, and another division would give other shares.", "zero_of_the_shifts": "The blank only adds HfO₂ to HfO₂, which should shift nothing, yet its vacuum step lies 0.26 ± 0.05 V from that of the stack with no layer, for an unknown cause. So the zero of these shifts is unsure by about that much, and those from the blank were mostly more negative than the measured ones.", "r2SCAN": {"vacuum_step_hafnia_less_silica_eV": -0.345, "slab_gap_eV": 1.204, "highest_filled_state_shares": {"Si": 0.0, "O": 0.96, "Hf": 0.03, "Tc": 0.0, "Ge": 0.0}, "lowest_empty_state_shares": {"Si": 0.01, "O": 0.49, "Hf": 0.01, "Tc": 0.49, "Ge": 0.0}, "threshold_shift_V": -1.073, "largest_force_left_eV_per_angstrom": 0.077, "dopants": {"Ge": {"effective_coordination_number": 3.77, "oxygen_bond_angstrom": 1.752, "share_of_its_oxygens_on_Si": 0.0, "share_of_its_oxygens_on_Hf": 1.0}, "Tc": {"effective_coordination_number": 3.99, "oxygen_bond_angstrom": 1.738, "share_of_its_oxygens_on_Si": 0.08, "share_of_its_oxygens_on_Hf": 0.5}}, "Si_O_Si_bridges": 47, "oxygens_on_one_Si": 2, "O_O_bonds": 0}, "structure_from_the_learned_potentials": {"cell_angstrom": [10.5, 10.5, 32.0], "elements": "Si O O Si Si Si Si O O Si Si O Si O O O O O O Si O O Si O O O O Si O Si O Si O O O O O O Si O O O Si O Si O Si Si O Si O Si Si O O Si O O O O O O O Si O Si O O O O O O O O O Hf Hf Hf O O O Hf O Hf O Hf O Hf Hf Hf O O O Hf O O Hf Hf O O Hf Hf O O O Hf O O Hf O O Hf O O O O O Hf Hf O O Hf O O Hf O O Hf Hf O O O O O O O O O O O Hf O O O O O O O O O O O O Tc O O O O O Ge O O Tc O O Ge Tc O O O O Tc O O O Tc Tc", "tags": "000110000011010101110110011001011111011101001111100011011110010010101010121212222212222122112112112121211122111211212122112212222111211211211122111111111111111111111111111111111", "positions_angstrom": [[0.76, 0.581, 6.106], [4.452, 4.374, 8.272], [8.65, 3.185, 6.995], [3.719, 3.595, 12.386], [9.996, 5.07, 10.536], [4.683, 7.5, 6.805], [5.706, 1.906, 6.198], [0.191, 9.733, 6.812], [2.17, 0.05, 5.453], [8.631, 1.666, 6.406], [6.218, 7.128, 10.841], [4.642, 7.097, 10.501], [9.533, 9.768, 7.955], [10.328, 4.478, 13.615], [4.379, 6.017, 6.192], [0.807, 4.38, 11.226], [1.183, 1.844, 7.031], [1.808, 0.348, 11.069], [8.778, 4.817, 11.566], [8.391, 1.047, 12.25], [5.341, 3.475, 5.934], [5.725, 10.127, 9.477], [6.132, 5.193, 13.392], [3.704, 10.429, 7.708], [3.813, 7.754, 8.161], [4.45, 10.24, 11.746], [10.332, 6.656, 10.357], [9.352, 4.511, 7.598], [2.787, 3.875, 6.295], [1.12, 4.949, 12.732], [4.206, 8.718, 5.815], [8.848, 4.098, 13.019], [10.372, 9.912, 9.339], [7.589, 4.656, 13.842], [3.271, 3.327, 18.717], [6.983, 0.73, 11.523], [7.197, 1.58, 5.655], [6.582, 8.613, 11.42], [3.234, 4.325, 9.361], [6.377, 6.11, 12.078], [8.646, 0.603, 7.648], [3.787, 4.032, 10.832], [1.56, 3.396, 7.242], [2.054, 3.38, 8.788], [3.324, 7.212, 9.592], [2.54, 4.363, 13.207], [0.883, 7.511, 11.274], [3.325, 0.852, 11.302], [2.18, 8.026, 10.409], [7.62, 7.162, 7.954], [9.89, 1.242, 5.412], [4.726, 0.668, 8.738], [5.94, 10.05, 11.089], [3.379, 2.015, 12.416], [8.622, 8.436, 7.951], [0.311, 10.257, 10.852], [7.116, 6.838, 9.501], [3.877, 1.427, 9.878], [5.148, 3.948, 13.039], [9.582, 4.357, 9.195], [0.354, 4.46, 6.963], [0.194, 8.899, 11.744], [4.675, 0.869, 5.478], [4.265, 4.461, 6.647], [9.708, 0.815, 11.372], [3.661, 10.243, 6.083], [2.587, 5.801, 9.372], [8.454, 5.859, 7.37], [1.233, 6.578, 12.568], [5.608, 1.663, 7.815], [8.543, 2.51, 12.876], [6.298, 7.531, 7.067], [10.134, 5.118, 23.038], [6.567, 1.577, 26.585], [10.475, 7.164, 21.146], [5.128, 1.576, 25.06], [1.597, 3.675, 20.121], [10.384, 5.071, 25.055], [6.241, 10.324, 24.773], [9.011, 5.07, 26.524], [3.715, 6.831, 24.58], [10.379, 1.575, 25.056], [7.925, 5.883, 16.174], [5.126, 8.577, 25.065], [3.713, 10.329, 24.577], [7.714, 10.324, 26.157], [8.973, 3.315, 24.572], [3.614, 6.611, 22.218], [7.717, 6.823, 26.158], [7.717, 3.32, 26.155], [9.654, 7.219, 18.169], [2.291, 5.295, 23.096], [3.755, 8.581, 26.537], [9.73, 5.8, 19.486], [2.25, 10.07, 21.618], [8.967, 6.825, 24.573], [4.552, 10.457, 21.97], [8.581, 0.036, 22.409], [1.315, 8.576, 26.584], [6.58, 10.241, 21.668], [2.464, 6.825, 26.162], [8.788, 6.516, 22.425], [6.25, 3.324, 24.764], [5.024, 1.738, 22.902], [1.676, 2.05, 16.695], [6.205, 3.314, 21.997], [1.0, 3.323, 24.764], [6.572, 5.071, 26.585], [9.338, 3.302, 22.451], [4.081, 6.944, 18.363], [2.596, 7.614, 20.649], [2.466, 3.323, 26.159], [9.76, 9.002, 15.599], [3.105, 6.267, 15.926], [0.993, 6.825, 24.771], [7.181, 9.191, 19.392], [0.991, 10.326, 24.771], [0.179, 8.65, 17.458], [2.462, 10.326, 26.161], [9.007, 8.575, 26.528], [9.529, 0.107, 20.696], [6.51, 8.148, 21.012], [3.757, 1.576, 26.534], [3.722, 3.322, 24.576], [4.636, 5.192, 19.416], [6.242, 6.826, 24.774], [1.32, 5.073, 26.585], [10.378, 8.576, 25.057], [5.133, 5.073, 25.061], [1.151, 1.802, 19.442], [4.795, 4.707, 22.86], [7.925, 8.381, 22.52], [8.963, 10.326, 24.571], [4.719, 9.267, 20.156], [5.699, 0.179, 17.754], [6.567, 8.574, 26.588], [10.369, 9.082, 22.824], [3.126, 0.246, 18.268], [1.314, 1.579, 26.586], [10.094, 1.509, 22.985], [3.142, 8.605, 18.928], [7.962, 6.638, 20.594], [3.76, 5.074, 26.53], [9.007, 1.57, 26.53], [2.054, 8.389, 17.251], [4.852, 8.486, 22.721], [5.472, 5.976, 14.645], [8.449, 4.516, 18.553], [8.08, 0.777, 16.13], [6.883, 3.293, 16.47], [5.204, 8.052, 16.364], [5.868, 3.864, 20.194], [5.217, 6.558, 20.854], [1.189, 8.633, 21.655], [1.038, 9.243, 19.544], [5.03, 1.21, 20.264], [0.99, 5.159, 18.957], [2.061, 7.907, 22.951], [7.53, 1.404, 19.239], [3.122, 3.812, 22.911], [5.326, 5.151, 17.35], [7.671, 4.671, 22.446], [6.284, 0.285, 19.315], [10.49, 1.131, 14.879], [9.561, 3.646, 16.098], [0.176, 0.387, 19.43], [3.05, 1.881, 17.626], [10.099, 0.03, 17.825], [4.298, 2.04, 16.534], [10.153, 3.915, 20.74], [2.406, 2.692, 21.859], [8.178, 4.326, 16.793], [8.4, 10.45, 13.49], [3.148, 5.011, 20.699], [7.75, 2.013, 22.136], [4.723, 6.442, 16.288], [9.202, 0.102, 15.112]]}, "structure_after_r2SCAN": {"cell_angstrom": [10.5, 10.5, 32.0], "elements": "Si O O Si Si Si Si O O Si Si O Si O O O O O O Si O O Si O O O O Si O Si O Si O O O O O O Si O O O Si O Si O Si Si O Si O Si Si O O Si O O O O O O O Si O Si O O O O O O O O O Hf Hf Hf O O O Hf O Hf O Hf O Hf Hf Hf O O O Hf O O Hf Hf O O Hf Hf O O O Hf O O Hf O O Hf O O O O O Hf Hf O O Hf O O Hf O O Hf Hf O O O O O O O O O O O Hf O O O O O O O O O O O O Tc O O O O O Ge O O Tc O O Ge Tc O O O O Tc O O O Tc Tc", "tags": "000110000011010101110110011001011111011101001111100011011110010010101010121212222212222122112112112121211122111211212122112212222111211211211122111111111111111111111111111111111", "positions_angstrom": [[0.76, 0.581, 6.106], [4.452, 4.374, 8.272], [8.65, 3.185, 6.995], [3.739, 3.628, 12.401], [9.995, 5.103, 10.523], [4.683, 7.5, 6.805], [5.706, 1.906, 6.198], [0.191, 9.733, 6.812], [2.17, 0.05, 5.453], [8.631, 1.666, 6.406], [6.221, 7.127, 10.85], [4.647, 7.086, 10.497], [9.533, 9.768, 7.955], [10.318, 4.498, 13.592], [4.379, 6.017, 6.192], [0.792, 4.393, 11.212], [1.183, 1.844, 7.031], [1.788, 0.389, 11.085], [8.77, 4.914, 11.558], [8.392, 1.084, 12.328], [5.341, 3.475, 5.934], [5.747, 10.171, 9.506], [6.139, 5.262, 13.456], [3.704, 10.429, 7.708], [3.813, 7.754, 8.161], [4.428, 10.246, 11.741], [10.357, 6.678, 10.312], [9.352, 4.511, 7.598], [2.787, 3.875, 6.295], [1.115, 4.959, 12.719], [4.206, 8.718, 5.815], [8.827, 4.178, 13.003], [10.353, 9.945, 9.346], [7.607, 4.723, 13.888], [3.68, 3.676, 18.88], [6.979, 0.697, 11.652], [7.197, 1.58, 5.655], [6.574, 8.615, 11.416], [3.237, 4.324, 9.367], [6.372, 6.132, 12.102], [8.646, 0.603, 7.648], [3.803, 4.044, 10.835], [1.56, 3.396, 7.242], [2.054, 3.38, 8.788], [3.332, 7.208, 9.593], [2.532, 4.377, 13.191], [0.894, 7.525, 11.251], [3.318, 0.874, 11.305], [2.196, 8.043, 10.396], [7.62, 7.162, 7.954], [9.89, 1.242, 5.412], [4.726, 0.668, 8.738], [5.933, 10.057, 11.124], [3.41, 2.042, 12.414], [8.622, 8.436, 7.951], [0.298, 10.275, 10.864], [7.119, 6.842, 9.501], [3.86, 1.428, 9.866], [5.143, 4.021, 13.083], [9.582, 4.357, 9.195], [0.354, 4.46, 6.963], [0.204, 8.904, 11.732], [4.675, 0.869, 5.478], [4.265, 4.461, 6.647], [9.683, 0.796, 11.427], [3.661, 10.243, 6.083], [2.589, 5.801, 9.37], [8.454, 5.859, 7.37], [1.236, 6.586, 12.538], [5.608, 1.663, 7.815], [8.509, 2.597, 12.817], [6.298, 7.531, 7.067], [10.631, 5.579, 23.284], [7.075, 2.044, 26.828], [10.974, 7.58, 21.403], [5.637, 2.043, 25.302], [2.096, 4.094, 20.343], [10.892, 5.538, 25.298], [6.749, 10.792, 25.015], [9.52, 5.537, 26.766], [4.223, 7.298, 24.823], [10.887, 2.043, 25.299], [8.043, 6.207, 16.336], [5.634, 9.044, 25.308], [4.221, 10.796, 24.82], [8.222, 10.792, 26.4], [9.481, 3.783, 24.815], [4.137, 7.066, 22.443], [8.225, 7.291, 26.4], [8.225, 3.788, 26.398], [10.174, 7.64, 18.354], [2.818, 5.748, 23.317], [4.264, 9.048, 26.78], [10.281, 6.274, 19.742], [2.79, 10.544, 21.939], [9.475, 7.293, 24.816], [5.022, 10.94, 22.225], [9.031, 0.528, 22.68], [1.823, 9.043, 26.827], [7.06, 10.717, 21.884], [2.972, 7.293, 26.405], [9.32, 7.007, 22.657], [6.758, 3.791, 25.007], [5.515, 2.212, 23.155], [1.991, 2.378, 16.939], [6.71, 3.788, 22.206], [1.508, 3.791, 25.007], [7.08, 5.539, 26.828], [9.831, 3.777, 22.694], [4.67, 7.436, 18.509], [3.092, 8.042, 20.855], [2.974, 3.791, 26.401], [10.269, 9.457, 15.705], [3.44, 6.786, 16.192], [1.501, 7.293, 25.014], [7.627, 9.649, 19.62], [1.499, 10.794, 25.014], [0.625, 9.094, 17.61], [2.97, 10.794, 26.404], [9.516, 9.043, 26.771], [9.944, 0.551, 20.96], [7.02, 8.62, 21.256], [4.265, 2.043, 26.776], [4.23, 3.789, 24.819], [5.149, 5.668, 19.633], [6.75, 7.294, 25.017], [1.828, 5.54, 26.827], [10.886, 9.044, 25.3], [5.641, 5.54, 25.304], [1.593, 2.213, 19.719], [5.315, 5.166, 23.088], [8.421, 8.865, 22.781], [9.471, 10.794, 24.813], [5.198, 9.752, 20.4], [6.132, 0.672, 18.028], [7.076, 9.042, 26.83], [10.899, 9.537, 23.03], [3.559, 0.665, 18.513], [1.823, 2.046, 26.829], [10.587, 1.977, 23.222], [3.672, 9.028, 19.162], [8.466, 7.121, 20.842], [4.269, 5.542, 26.772], [9.515, 2.038, 26.773], [2.502, 8.864, 17.538], [5.346, 8.938, 22.958], [5.54, 6.071, 14.71], [8.934, 5.06, 18.77], [8.453, 1.021, 16.367], [7.403, 3.549, 16.891], [5.796, 8.248, 16.347], [6.379, 4.351, 20.401], [5.71, 7.042, 21.052], [1.709, 9.12, 21.884], [1.525, 9.679, 19.921], [5.477, 1.695, 20.55], [1.519, 5.602, 19.187], [2.575, 8.312, 23.136], [7.983, 1.872, 19.525], [3.648, 4.261, 23.146], [5.593, 5.413, 17.51], [8.175, 5.132, 22.655], [6.73, 0.757, 19.59], [10.61, 1.605, 14.851], [9.99, 4.226, 16.296], [0.618, 0.808, 19.732], [3.432, 2.258, 17.784], [10.545, 0.399, 18.146], [4.62, 2.391, 16.623], [10.662, 4.382, 20.976], [2.909, 3.149, 22.096], [8.574, 4.752, 17.049], [8.507, 10.633, 13.692], [3.675, 5.432, 20.893], [8.231, 2.477, 22.406], [5.089, 6.727, 16.43], [9.476, 0.442, 15.206]]}, "run_times": ["melt and quench of 2 cells with the learned potential PET-MAD, 64 runs (177 atoms): 2,318 to 9,558 s each on 4 vCPUs (AMD EPYC, Intel Xeon).", "r²SCAN relaxation, 124 runs (177 atoms): 171 to 2,116 s each on 16 vCPUs (AMD EPYC, Intel Xeon).", "HSE06 single point, 3 runs (177 atoms): 938 to 993 s each on 16 vCPUs (AMD EPYC)."]}